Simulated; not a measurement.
{"formula": "Y3CoPd", "space_group": "P2_1/m", "property": "magnetic ground state among collinear orders", "method": {"name": "r²SCAN", "program": "dft", "known_error": "On metals of V to Ni other than oxides and halides in our tests, it told rightly whether a magnet has a net moment or is an antiferromagnet in 82 of 96, made strong magnets' net moments 14% too large on average, and gave moments to 13 of 22 that have no magnetic order. Its competing phases and elements may have used any of our builds. Put on one zero, their energies agreed within 0.13 meV per atom in nine of ten, but about one magnetic run in fifty ended in another state."}, "notes": ["The moments are spins alone, and a site's is that within a sphere whose radius is about 0.4 of its atom's shortest bond.", "A label such as Y4 counts that element's sites, in the structure's order.", "r²SCAN puts the magnetic metals Cr, Fe and Co too low in energy beside many of their compounds, so one that has been made can seem unstable, most of all where that element is among its competing phases.", "Plain r²SCAN's moments in the antiferromagnetic metals that we tested were about right where the measured ones are large, but 1 to 2 μB too high where those are about 2 μB or less. Plain r²SCAN also gives moments, small or large, to many metals that have no magnetic order."], "caution": "Some of these results are doubtful; see the notes after them.", "structure": {"cell": {"a": 7.884, "b": 3.851, "c": 16.029, "beta": 98.43}, "sites": [["Y", "2e", 0.0196, 0.25, 0.6157], ["Y", "2e", 0.0359, 0.25, 0.1939], ["Y", "2e", 0.1693, 0.25, 0.9821], ["Y", "2e", 0.5492, 0.25, 0.1211], ["Y", "2e", 0.5714, 0.25, 0.7053], ["Y", "2e", 0.6538, 0.25, 0.459], ["Co", "2e", 0.2358, 0.25, 0.7727], ["Co", "2e", 0.7293, 0.25, 0.2898], ["Pd", "2e", 0.2655, 0.25, 0.4065], ["Pd", "2e", 0.7423, 0.25, 0.8848]], "relaxed_in": "r²SCAN", "starting_structure": "a calculated one from the Alexandria database"}, "values": {"magnetic_order": "antiferromagnetic", "kind_of_order_is_decided_in_this_method": false, "net_moment_μB_per_formula_unit": 0.0, "site_moments_μB": {"Y4": [0.1, -0.1], "Y1": [0.11, -0.11], "Y6": [0.08, -0.08], "Y3": [0.16, -0.16], "Y2": [0.15, -0.15], "Y5": [0.11, -0.11], "Co2": [1.4, -1.4], "Co1": [1.43, -1.43]}, "list_of_orders": [{"order": "parallel spins", "energy_meV_per_magnetic_atom": 0}, {"order": "spins opposed in none of the Co–Co pairs at 2.21 Å, none at 7.74 Å and all at 7.91 Å", "energy_meV_per_magnetic_atom": 8.7}, {"order": "the ground state's order (spins opposed in none of the Co–Co pairs at 2.21 Å, half at 7.74 Å and all at 7.91 Å)", "energy_meV_per_magnetic_atom": 13.4}, {"order": "spins opposed in none of the Co–Co pairs at 2.21 Å, all at 7.74 Å and all at 7.91 Å", "energy_meV_per_magnetic_atom": 14.2}, {"order": "spins opposed in all of the Co–Co pairs at 2.21 Å, none at 7.74 Å and all at 7.91 Å (0.6 μB on Co)", "energy_meV_per_magnetic_atom": 201}]}, "ground_state": {"method": "r²SCAN", "program": "dft", "energy_above_hull_meV_per_atom": 30}, "notes_on_the_results": {"notes": ["By their coarse meshes of k-points, the list's energies can be several meV off.", "The crystal's relaxation began in space group P2_1/m with 10 atoms in the primitive cell, and didn't keep that symmetry.", "The magnetic order is undecided, since the lowest states are too close to rank with confidence. One of them has a net moment of 0.4 μB per formula unit, and the values are for another. Spins are parallel out to 7.70 Å, and opposed in all of the Co1–Co2 pairs at 7.77 Å and in all of the Co1–Co1 pairs at 7.88 Å. The spins form (100) layers 4.0 Å apart, two up and two down.", "This is the lowest state found from 11 collinear starts. The list's distances and energies, per Co, are from rougher runs with fewer k-points, on the structure relaxed from parallel spins. With the two compared states relaxed and with the full k-points, this state lies 1.0 meV per Co below the state whose large Co spins are parallel. The list leaves out further states, from +16.9 up.", "This order ends lower than in the list, after a relaxation that strains the crystal by up to 2.8% and shifts atoms by up to 0.26 Å."]}}